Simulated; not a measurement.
{"formula": "Pd13In2", "space_group": "P-1", "property": "plasma frequency and Fermi velocity", "method": {"name": "r²SCAN", "program": "The DFT code and BoltzTraP2 26.3.1", "known_error": "In our tests on 28 metals, its plasma frequencies missed the measured ones by 13% in the median and were mostly too high, most of all in the magnets Fe and FeSn, at 1.7 and 2.6 times the measured."}, "notes": ["BoltzTraP2 interpolated the bands from 10232 irreducible k-points. The sums over the Fermi surface are at 300 K, without spin–orbit coupling. The plasma frequency is Drude's, unscreened. All electrons are taken to have one mean free path λ, which isn't calculated. Correlations that make electrons heavier are left out."], "caution": "Some of these results are doubtful; see the notes after them.", "values": {"plasma_frequency_eV": 3.66, "rms_fermi_velocity_1e5_m_per_s": 2.5, "resistivity_times_mean_free_path_1e-16_ohm_m2": 12.0, "lowest_plasma_frequency_eV": 3.35, "highest_plasma_frequency_eV": 3.97, "resistivity_times_mean_free_path_along_best_axis_1e-16_ohm_m2": 10.2, "resistivity_times_mean_free_path_along_worst_axis_1e-16_ohm_m2": 14.0}, "structure": {"cell": {"a": 6.194, "b": 6.275, "c": 6.89, "alpha": 68.06, "beta": 69.35, "gamma": 84.15}, "sites": [["Pd", "1a", 0, 0, 0], ["Pd", "2i", 0.0691, 0.7405, 0.398], ["Pd", "2i", 0.196, 0.2058, 0.1943], ["Pd", "2i", 0.2683, 0.9367, 0.5987], ["Pd", "2i", 0.3301, 0.6675, 0.9998], ["Pd", "2i", 0.398, 0.3993, 0.3932], ["Pd", "2i", 0.4687, 0.13, 0.7993], ["In", "2i", 0.1451, 0.4656, 0.7817]], "relaxed_in": "r²SCAN", "starting_structure": "a calculated one from the Alexandria database"}, "ground_state": {"method": "r²SCAN", "program": "dft", "energy_above_hull_meV_per_atom": 19, "magnetic_order": "none"}, "notes_on_the_results": {"notes": ["The plasma frequency is 3.97 eV at 13° from [1−10], 3.62 at 10° from the normal to the ab plane and 3.35 at 11° from [110], with a root mean square of 3.66. On their own k-mesh, these sums have 1.27 states per eV and atom at the Fermi level.", "The resistivity times λ is 10.2 × 10⁻¹⁶ Ω m² at 16° from [1−10], 12.4 at 13° from the normal to the ab plane and 14.0 at 17° from [110], with a harmonic mean of 12.0.", "These figures aren't quite converged: between the two densest k-meshes that were used, the lowest, the middle and the highest plasma frequency differ by 0.14, 0.10 and 0.12 eV, and their root mean square by 3%."]}, "run_times": {"this_property": ["r²SCAN single point with band energies, 31 runs (15 atoms, 245 k-points): from 28 s (bands at 588 k-points) to 2.3 min (bands at 602 k-points) on 16 vCPUs, summing to 28 min.", "BoltzTraP2, band interpolation and Boltzmann transport, 3 runs (15 atoms, 13 bands): from 10 s (196 irreducible k-points) to 14 s (1,238 irreducible k-points) on 4 vCPUs (AMD EPYC), summing to 36 s.", "BoltzTraP2, band interpolation and Boltzmann transport, 2 runs (15 atoms, 13 bands): 34 s (3,529 irreducible k-points) and 4.7 min (10,232 irreducible k-points) on 32 vCPUs.", "Together these used 10 vCPU-hours."]}}